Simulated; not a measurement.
{"formula": "MgSc2Te4", "space_group": "Fd-3m", "property": "orbital make-up of the electronic states", "method": {"name": "r²SCAN+rVV10, with Löwdin's projections of the states", "program": "our DFT code", "known_error": "In our tests on 61 crystals, our DFT code and VASP agreed within 0.05 eV on a centre and 1 point on a share nine times in ten, but another choice of orbitals often changes a share by 10 to 60% of itself, and typically moves a centre by 0.1 eV, or by 0.3 for an early metal's d and 0.7 for a metal's p."}, "notes": ["Our DFT code projects the states on free atoms' orbitals, made orthogonal by Löwdin's method, and our own script averages over energy, so counts and shares are approximate.", "A shell's centre is the mean energy of the middle 80% of its filled states, over all its element's atoms, and its marks are the means around their 10% and 90% points. Its count includes its share of the bonds, so a formally empty shell has one too.", "Energies are from the valence-band top, and states are counted down to −17 eV. A shell may have gaps between its marks, so its centre is a mean and needn't be a level. Weight in a distant band can pull a mark far out, and the centre too.", "The shares of the highest filled and the lowest empty state are means over any states that are degenerate with them. Those within 0.3 eV can differ, since a flatter band nearby can outweigh that state.", "The rest of the states lies in shells that aren't named, such as most elements' outer s, or in no orbital, as between the atoms. Most metals' empty p shells aren't projected on, so their neighbours' counts and shares take in part of that weight.", "The d shell of Sc is wide enough to take in part of the neighbours' states, so its weight in the filled states can be too high.", "These states are calculated without spin–orbit coupling, which would split Te 5p.", "The remaining notes are on the crystal's structure and ground state.", "Without spin–orbit coupling, a narrow gap in r²SCAN+rVV10 of a compound of Sb, Te, Hg or Tl can be too wide as well as too narrow.", "With spin–orbit coupling a gap in r²SCAN+rVV10 is usually too narrow, so it needn't be nearer the real one than the gap without."], "values": {"filled_shells": {"Sc 3d": {"electrons_per_atom": 1.6, "centre_eV": null, "lower_mark_eV": null, "upper_mark_eV": -1.2}, "Te 5s": {"electrons_per_atom": 1.8, "centre_eV": -10.61, "lower_mark_eV": -11.1, "upper_mark_eV": -10.0}, "Te 5p": {"electrons_per_atom": 4.9, "centre_eV": -2.18, "lower_mark_eV": -3.7, "upper_mark_eV": -0.9}}, "shares_within_0.3_eV_of_the_valence_band_top_percent": {"Te 5p": 93, "Sc 3d": 5, "the rest": 2}, "shares_within_0.3_eV_of_the_conduction_band_bottom_percent": {"Sc 3d": 74, "Te 5p": 4, "Te 5s": 1, "the rest": 22}, "shares_of_the_highest_filled_state_percent": {"Te 5p": 98, "the rest": 2}, "shares_of_the_lowest_empty_state_percent": {"Sc 3d": 72, "Te 5s": 1, "the rest": 27}}, "structure": {"origin_choice": 2, "cell": {"a": 12.054}, "sites": [["Mg", "8a", 0.125, 0.125, 0.125], ["Sc", "16d", 0.5, 0.5, 0.5], ["Te", "32e", 0.2573, 0.2573, 0.2573]], "relaxed_in": "r²SCAN+rVV10", "starting_structure": "a calculated one, made by putting other elements into a structure from the Materials Project or the Crystallography Open Database and relaxing it with the learned potential PET-OMat"}, "ground_state": {"method": "r²SCAN+rVV10", "program": "our DFT code", "energy_above_hull_meV_per_atom": 8, "magnetic_order": "none"}, "notes_on_the_results": {"notes": ["Part of Sc 3d lies far down, among the s bands, which pull its lower mark down to −6.8 eV, and can pull its centre too, which comes out at −2.15 eV, so neither is given as a value."]}, "run_times": {"this_property": ["Our DFT code, r²SCAN+rVV10 single point with density of states (14 atoms, 5×5×5 k-mesh, 8×8×8 k-mesh for the density of states): 20 s on 16 vCPUs (AMD EPYC)."]}}